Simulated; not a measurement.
{"formula": "LaCrGe3", "space_group": "P6_3/mmc", "property": "thermal expansion", "method": {"name": "the quasi-harmonic approximation to first order (Grüneisen's relation), by finite displacements in r²SCAN", "program": "The DFT code for the forces and stresses, with our own scripts for the phonons and their sums", "known_error": "In our test of r²SCAN on 24 metals, mostly elements, the mean coefficient near 300 K was typically 10% from the measured one, and nine in ten were within 27%, while along an axis r²SCAN and PBEsol differed by up to 7 × 10⁻⁶/K in seven metals, and by 17 in a layered one."}, "notes": ["The phonons are frozen waves at one special wavevector, in a supercell of 40 atoms, with the crystal pulled and pushed by up to 0.8%.", "The modes and the stiffness are kept as at 0 K, so above 300 K a real crystal's coefficient usually rises further than these do.", "The full quasi-harmonic approximation, which lets the crystal soften as it swells, is no surer than the first order. Here the full approximation takes each frequency as a straight line in the strain. In our test on seven cubic crystals, a fifth to a third of its rise over the first-order value came from that simplification.", "In our test, a finer set of wavevectors typically moved the Grüneisen parameter of a group of modes by under 0.1, but by up to 0.4, and its mean frequency by up to 6%.", "The listed modes are at the volume of 0 K, and their Grüneisen parameters are for pressure from all sides. A single mode's is less sure than a group's, above all at a low frequency.", "In a metal the axes are much less sure than their mean.", "Left out are defects, melting and other changes of phase, and any anharmonicity beyond the modes' shift with strain.", "The spins are held in their order of 0 K at every temperature, so the change of volume as that order is lost, as in Invar, is left out too, as is their heat capacity.", "Heat's excitation of an ion's low-lying d or f levels isn't calculated, so where such levels are unequally filled the axes can be far off.", "In our test of r²SCAN on magnetic metals, the mean coefficient was 1% too high for Fe, 18% too high for Co, 19% too low for Ni (against values from memory), and 2.4 times the measured one for Cr, which is near its Néel point.", "A mean coefficient is over the directions, and at one temperature unless a range is named. The bulk moduli are Reuss's bound. Those at 0 and 300 K are the static lattice's at those temperatures' volumes, so they have only the softening that comes from swelling. The modes are grouped by frequency, and their Grüneisen parameters are weighted by heat capacity. Those, the thermal pressures and any compliances are at the volume of 0 K with zero-point motion, and the mean coefficient is the thermal pressure over three times the modulus there.", "Wavevectors q are in the reciprocal axes of the conventional cell.", "The remaining notes are on the crystal's structure and ground state.", "r²SCAN puts the magnetic metals Cr, Fe and Co too low in energy beside many of their compounds, so one that has been made can seem unstable, most of all where that element is among its competing phases.", "r²SCAN can give a metal moments that are too large, or that the real one lacks, and can choose the wrong order."], "caution": "Some of these results are doubtful; see the notes after them.", "values": {"mean_linear_expansion_at_300_K_1e-6_per_K": 15.4, "expansion_by_axis_at_300_K_1e-6_per_K": {"a": 14.4, "b": 14.4, "c": 17.3}, "thermal_pressure_by_axis_at_300_K_MPa_per_K": {"a": 3.8, "b": 3.8, "c": 2.9}, "compliances_at_0_K_per_TPa": {"S11 + S12": 4.55, "S13": -1.02, "S33": 8.67}, "mean_linear_expansion_by_temperature_1e-6_per_K": {"100 K": 10.9, "200 K": 14.5, "300 K": 15.4, "400 K": 15.7, "500 K": 15.9, "700 K": 16.1, "1000 K": 16.2, "1300 K": null}, "mean_linear_expansion_from_300_to_1000_K_1e-6_per_K": 16.0, "fully_quasi_harmonic_expansion_at_300_K_1e-6_per_K": 16.7, "electrons_part_of_expansion_1e-6_per_K": 0.1, "mean_gruneisen_parameter_at_300_K": 1.69, "mean_frequency_by_third_of_the_modes_cm-1": {"lowest": 93, "middle": 148, "highest": 218}, "gruneisen_parameter_by_third_of_the_modes": {"lowest": 1.8, "middle": 1.6, "highest": 1.7}, "part_of_mean_expansion_by_third_of_the_modes_1e-6_per_K": {"lowest": 5.5, "middle": 4.9, "highest": 4.9}, "thermal_pressure_at_300_K_MPa_per_K": 3.4, "zero_point_swelling_percent_of_volume": 0.52, "volume_at_300_K_Å3_per_atom": 20.1, "density_at_300_K_g_per_cm3": 6.76, "static_bulk_modulus_GPa": 75, "bulk_modulus_at_0_K_GPa": 73, "bulk_modulus_at_300_K_GPa": 70, "heat_capacity_at_constant_pressure_at_300_K_J_per_K_mol_atoms": 24.5, "specific_heat_at_300_K_J_per_g_K": 0.3, "electrons_part_of_heat_capacity_J_per_K_mol_atoms": 0.2, "calculated_wavevectors": [{"at": "q = (1/2, 0, 1/4)", "modes_as_cm-1_and_gruneisen_parameter": [[69, 1.5], [70, 1.9], [73, 1.5], [78, 2.2], [83, 2.0], [104, 1.5], [108, 1.8], [109, 1.6], [114, 1.8], [119, 1.8], [121, 1.7], [131, 2.2], [132, 1.8], [142, 1.4], [142, 1.7], [149, 1.8], [151, 1.2], [157, 1.3], [165, 1.6], [186, 1.25], [190, 1.42], [191, 1.28], [193, 1.37], [199, 2.04], [209, 2.13], [216, 1.8], [229, 1.91], [238, 1.58], [250, 1.88], [260, 1.64]]}]}, "measured": ["Measured: volume 19.20 Å³/atom (295 K, diffraction)."], "structure": {"cell": {"a": 6.2, "c": 5.946}, "sites": [["La", "2c", "1/3", "2/3", 0.25], ["Cr", "2a", 0, 0, 0], ["Ge", "6h", 0.8045, 0.609, 0.25]], "relaxed_in": "r²SCAN", "starting_structure": "a measured one from the Crystallography Open Database"}, "ground_state": {"method": "r²SCAN", "program": "dft", "energy_above_hull_meV_per_atom": 4, "magnetic_order": "antiferromagnetic"}, "notes_on_the_results": {"notes": ["The wavevectors were chosen by the learned potential PET-OMat, which gives 12.2 × 10⁻⁶/K for the mean coefficient at 300 K, on a structure that the potential relaxed and DFT didn't. In our tests such a set typically missed a denser one's mean coefficient by 1%, and one time in ten by 4%, and an axis by three times as much.", "By 1300 K its length along an axis has changed by over 1.7%, beyond which this first-order theory isn't trusted. At face value, and if the crystal stays solid, its mean coefficient is 16.3 × 10⁻⁶/K at 1300 K, which isn't counted as a result.", "No mode at these wavevectors has a negative Grüneisen parameter.", "In DFT the crystal has no imaginary mode at the wavevectors that were calculated for these numbers, near the volume that zero-point motion gives it. The electrons are smeared by 0.25 eV, which can hide an instability that comes from states near the Fermi level. The crystal is stable throughout the zone in the learned potential PET-OMat, on a structure that the potential relaxed and DFT didn't.", "A separate calculation of its harmonic spectrum, by frozen waves, found no imaginary mode at its own wavevectors.", "The remaining notes are on the crystal's structure and ground state.", "In its magnetic order, a distortion shifts atoms by up to 0.01 Å, which is averaged out in the structure that is given."]}, "run_times": {"this_property": ["The learned potential PET-OMat, relaxation, and quasi-harmonic phonons in supercells (10-atom unit cell): 67 s on 4 vCPUs (AMD EPYC).", "r²SCAN single point, 52 runs (spin-polarised): from 22 s (20 atoms, 196 k-points) to 5.8 min (40 atoms, 48 k-points) on 16 vCPUs, summing to 2.2 h.", "Together these used 35 vCPU-hours."]}}